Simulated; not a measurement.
{"formula": "NH4ScAs2O7", "space_group": "P2_1/c", "property": "orbital make-up of the electronic states", "method": {"name": "r²SCAN, with Löwdin's projections of the states", "program": "our DFT code", "known_error": "In our tests on 61 crystals, our DFT code and VASP agreed within 0.05 eV on a centre and 1 point on a share nine times in ten, but another choice of orbitals often changes a share by 10 to 60% of itself, and typically moves a centre by 0.1 eV, or by 0.3 for an early metal's d and 0.7 for a metal's p."}, "notes": ["Our DFT code projects the states on free atoms' orbitals, made orthogonal by Löwdin's method, and our own script averages over energy, so counts and shares are approximate.", "A shell's centre is the mean energy of the middle 80% of its filled states, over all its element's atoms, and its marks are the means around their 10% and 90% points. Its count includes its share of the bonds, so a formally empty shell has one too.", "What a shell has below the lowest energy that is counted, as in the 2s bands of N, O and F, is left out, so its count can be short.", "Energies are from the valence-band top, and states are counted down to −12 eV, or −17 for As 4s. A shell may have gaps between its marks, so its centre is a mean and needn't be a level. Weight in a distant band can pull a mark far out, and the centre too.", "The shares of the highest filled and the lowest empty state are means over any states that are degenerate with them. Those within 0.3 eV can differ, since a flatter band nearby can outweigh that state.", "The d shell of Sc is wide enough to take in part of the neighbours' states, so its weight in the filled states can be too high.", "The remaining notes are on the crystal's structure and ground state.", "The gap in r²SCAN is typically 20 to 30% too narrow, by our tests."], "caution": "Some of these results are doubtful; see the notes after them.", "structure": {"cell": {"a": 7.826, "b": 10.795, "c": 8.851, "beta": 107.8}, "sites": [["N", "4e", 0.1793, 0.1552, 0.0542], ["H", "4e", 0.1075, 0.1221, 0.1264], ["H", "4e", 0.0989, 0.2122, -0.0314], ["H", "4e", 0.2113, 0.08, -0.0023], ["H", "4e", 0.2967, 0.1964, 0.1214], ["Sc", "4e", 0.238, 0.6055, 0.2591], ["As", "4e", 0.1321, 0.5937, 0.8298], ["As", "4e", 0.4411, 0.6332, 0.6915], ["O", "4e", 0.0054, 0.5153, 0.2749], ["O", "4e", 0.0822, 0.7315, 0.741], ["O", "4e", 0.1467, 0.5964, 0.019], ["O", "4e", 0.306, 0.6121, 0.5075], ["O", "4e", 0.3435, 0.5493, 0.8156], ["O", "4e", 0.3582, 0.0691, 0.776], ["O", "4e", 0.4591, 0.7199, 0.2565]], "relaxed_in": "r²SCAN", "starting_structure": "a measured one from the Crystallography Open Database"}, "values": {"filled_shells": {"N 2p": {"electrons_per_atom": 4.2, "centre_eV": -6.8, "lower_mark_eV": -7.1, "upper_mark_eV": -5.2}, "H 1s": {"electrons_per_atom": 0.4, "centre_eV": -6.82, "lower_mark_eV": -7.2, "upper_mark_eV": -6.4}, "Sc 3d": {"electrons_per_atom": 1.1, "centre_eV": -2.73, "lower_mark_eV": -5.8, "upper_mark_eV": -1.0}, "As 4s": {"electrons_per_atom": 0.5, "centre_eV": -8.29, "lower_mark_eV": -9.1, "upper_mark_eV": -6.8}, "As 4p": {"electrons_per_atom": 1.2, "centre_eV": -4.42, "lower_mark_eV": -6.2, "upper_mark_eV": -2.3}, "O 2p": {"electrons_per_atom": 5.0, "centre_eV": -2.07, "lower_mark_eV": -5.6, "upper_mark_eV": -0.4}}, "shares_within_0.3_eV_of_the_valence_band_top_percent": {"O 2p": 98, "the rest": 1}, "shares_within_0.3_eV_of_the_conduction_band_bottom_percent": {"As 4s": 26, "O 2p": 19, "H 1s": 6, "Sc 3d": 5, "As 4p": 1, "the rest": 43}, "shares_of_the_highest_filled_state_percent": {"O 2p": 98, "the rest": 1}, "shares_of_the_lowest_empty_state_percent": {"As 4s": 24, "O 2p": 17, "H 1s": 8, "Sc 3d": 1, "As 4p": 1, "the rest": 49}}, "ground_state": {"method": "r²SCAN", "program": "our DFT code", "energy_above_hull_meV_per_atom": 20, "magnetic_order": "none"}, "notes_on_the_results": {"notes": ["The rest of the states lies in shells that aren't named, such as most elements' outer s, or in no orbital, as between the atoms. At the conduction-band bottom it is so large that the named shells are a poor description. Most metals' empty p shells aren't projected on, so their neighbours' counts and shares take in part of that weight.", "The remaining notes are on the crystal's structure and ground state.", "Learned potentials relaxed some other structures of this formula and put them higher, and DFT didn't calculate them, so one may still be lower."]}, "run_times": {"this_property": ["Our DFT code, r²SCAN single point with density of states (60 atoms, 36 k-points, 336-point k-mesh for the density of states): 2.5 min on 16 vCPUs (AMD EPYC)."]}}